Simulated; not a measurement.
{"formula": "La4Ge3S12", "space_group": "R3c", "property": "band gap under pressure", "method": {"name": "r²SCAN, from cells of slightly less and more volume with the shape and atoms relaxed, at 0 K", "program": "dft", "known_error": "In our tests of r²SCAN on nine mostly stiff crystals without moments, the gap's dE/d ln V was on average 1.0 eV from the measured one and its dE/dP 7 meV per GPa, though a soft crystal's error per GPa can be many times that."}, "notes": ["The remaining notes are on the crystal's structure and ground state.", "The gap in r²SCAN is typically 20 to 30% too narrow, by our tests."], "caution": "Some of these results are doubtful; see the notes after them.", "structure": {"cell": {"a": 19.599, "c": 8.142}, "sites": [["La", "6a", 0, 0, 0], ["La", "18b", 0.0032, 0.2311, 0.2056], ["Ge", "18b", 0.1462, 0.4667, 0.3222], ["S", "18b", 0.0633, 0.3946, 0.5182], ["S", "18b", 0.0857, 0.2011, 0.501], ["S", "18b", 0.1242, 0.0606, 0.7506], ["S", "18b", 0.1539, 0.3794, 0.1645]], "relaxed_in": "r²SCAN", "starting_structure": "a calculated one from the Materials Project"}, "values": {"gap_slope_with_pressure_meV_per_GPa": 3.8, "gap_slope_with_log_volume_eV": -0.2, "least_direct_gap_slope_with_log_volume_eV": -0.44, "hydrostatic_bulk_modulus_GPa": 52.3}, "ground_state": {"method": "r²SCAN", "program": "dft", "energy_above_hull_meV_per_atom": 0, "band_gap_eV": 2.35, "magnetic_order": "none"}, "notes_on_the_results": {"notes": ["With 2% less and more volume (steps of 0.02 in ln V), and the shape and atoms relaxed, the pressure changes by +1.10 and −1.00 GPa, which is a bulk modulus of 52.3 GPa. Each 1% of volume changes a by 0.36% and c by 0.29%.", "The r²SCAN gap changes by +2 meV when squeezed and by −6 meV when stretched, so dE/d ln V is −0.20 eV and dE/dP is 3.8 meV per GPa. The two sides differ, so that slope is rough.", "The least direct gap changes by +6 meV when squeezed and by −11 meV when stretched, so its dE/d ln V is −0.44 eV and its dE/dP is 8.3 meV per GPa. The two sides differ, so that slope is rough.", "A slope of under 1 eV in the volume is within the method's error, so even its sign is unsure."]}, "run_times": {"this_property": ["r²SCAN relaxation in a fixed cell, 5 runs (38 atoms, 54 k-points): from 55 s (3 steps) to 95 s (5 steps) on 16 vCPUs (AMD EPYC), summing to 5.9 min.", "r²SCAN single point with band energies, 4 runs (38 atoms, 3×3×3 k-mesh, bands at 19 k-points): 27 to 36 s each on 16 vCPUs (AMD EPYC), summing to 2.1 min.", "Together these used 2.1 vCPU-hours."]}}